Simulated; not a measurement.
{"formula": "K2PbNpCl8", "space_group": "P2/m", "property": "magnetic ground state among collinear orders", "method": {"name": "r²SCAN+U (U = 1 eV on Np)", "program": "dft", "known_error": "Our tests don't give its error for the magnetic order of a compound of Np or Pu, and it can choose the wrong order, or give one to a crystal that really has none."}, "notes": ["The moments are spins alone, and a site's is that within a sphere whose radius is about 0.4 of its atom's shortest bond.", "The values with spin–orbit coupling rest on a further run, with no atom moved and the spins started along c. All the others leave it out. A small change in an actinide's spin doesn't show that the coupling matters little.", "The moments on neptunium are the spins alone, without the orbital moment, which opposes the spin and is usually as large or larger. The real moments on neptunium, and their order, may be quite different, or they may vanish."], "caution": "Some of these results are doubtful; see the notes after them.", "values": {"magnetic_order": "ferromagnetic", "kind_of_order_is_decided_in_this_method": false, "net_moment_μB_per_formula_unit": 3.0, "magnetisation_T": 0.085, "site_moments_μB": {"Np": 2.87}, "with_spin_orbit": {"sizes_of_spin_moments_μB": {"Np": 2.73}, "net_spin_moment_μB_per_formula_unit": 2.87}, "without_it_on_the_same_k_points": {"sizes_of_spin_moments_μB": {"Np": 2.87}, "net_spin_moment_μB_per_formula_unit": 3.0}, "list_of_orders": [{"order": "spins opposed in all of the Np–Np pairs at 6.59 Å, all at 7.11 Å and none at 8.78 Å", "energy_meV_per_magnetic_atom": -1.1}, {"order": "spins opposed in all of the Np–Np pairs at 6.59 Å, all at 7.11 Å and all at 8.78 Å", "energy_meV_per_magnetic_atom": -1.0}, {"order": "spins opposed in none of the Np–Np pairs at 6.59 Å, none at 7.11 Å and all at 8.78 Å", "energy_meV_per_magnetic_atom": -1.0}, {"order": "spins opposed in all of the Np–Np pairs at 6.59 Å, none at 7.11 Å and all at 8.78 Å", "energy_meV_per_magnetic_atom": 0.0}, {"order": "parallel spins", "energy_meV_per_magnetic_atom": 0}]}, "structure": {"cell": {"a": 6.59, "b": 8.784, "c": 7.106, "beta": 91.76}, "sites": [["K", "2i", 0, 0.2481, 0], ["Pb", "1g", 0.5, 0, 0.5], ["Np", "1h", 0.5, 0.5, 0.5], ["Cl", "2m", 0.2474, 0, 0.1827], ["Cl", "2n", 0.276, 0.5, 0.1927], ["Cl", "4o", 0.277, 0.2789, 0.6364]], "relaxed_in": "r²SCAN+U (U = 1 eV on Np)", "starting_structure": "a calculated one from the Alexandria database"}, "ground_state": {"method": "r²SCAN+U", "program": "dft", "energy_above_hull_meV_per_atom": 64}, "notes_on_the_results": {"notes": ["By their coarse meshes of k-points, the list's energies can be several meV off.", "The magnetic order is undecided, since the lowest states are too close to rank with confidence. One of them has opposed spins and no net moment, and the values are for another.", "This is the lowest state found from nine collinear starts. The list's distances and energies, per Np, are from rougher runs with fewer k-points, on the structure relaxed from parallel spins. With the full k-points, and relaxed only where that promised a gain, the best other state lies within 0.1 meV per Np of it. The list leaves out further states, from 0.0 up.", "The electrons with a U may settle in several states, and this is the lowest that a search found in this cell. A run that starts from free atoms' orbitals, with high parallel spins, ends instead in another insulating state. That lies 17 meV per atom above the lowest state that a search of the orbitals finds, with both on a starting guess that a learned potential had relaxed and DFT hadn't."]}}